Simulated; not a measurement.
{"formula": "Ca8ZnGa2", "space_group": "C2/m", "property": "relaxed structure and formation energy", "method": {"name": "r²SCAN", "program": "dft", "known_error": "On alloys and other crystals with few anions or none in our tests, it missed measured formation enthalpies by 0.05 eV per atom and volumes by 1.5% on average. Its competing phases and elements may have used any of our builds. Put on one zero, their energies agreed within 0.13 meV per atom in nine of ten, but about one magnetic run in fifty ended in another state."}, "notes": ["A learned potential took the relaxation's first steps, and DFT finished it. No distortion of lower symmetry was looked for, except any that an order of spins or orbitals brings, so the crystal may be unstable against one.", "The hull is built from a list of measured and predicted phases of these elements, in the same method. Most of those were relaxed by a learned potential and then loosely by DFT, which in a few left the potential's cell as it was.", "The states at the Fermi level are averaged over about 0.1 eV.", "A label such as Ca1 counts that element's sites, in the structure's order.", "The formation energy is relative to fcc Ca, hcp Zn and α-Ga.", "Our list of phases has no other structure of this formula, so none was compared."], "values": {"formation_energy_eV_per_atom": -0.271, "energy_above_hull_meV_per_atom": 9, "cohesive_energy_eV_per_atom": 2.44, "band_gap_eV": 0.0, "states_at_fermi_level_per_eV_per_atom": 0.36, "unenhanced_sommerfeld_coefficient_mJ_per_K2_per_mol_of_atoms": 0.84, "density_g_per_cm3": 2.55, "volume_Å3_per_atom": 31.1, "magnetic_order": "none", "dimensions_of_bonding": 3, "is_polar": false, "nearest_neighbours_Å": {"Ca–Ga": 3.05, "Ca–Zn": 3.2}, "neighbours": {"Ca1": "1 Zn at 3.22 Å, 2 Ga at 3.30 Å and 9 Ca at 3.55 to 4.09 Å", "Ca2": "3 Ga (1 at 3.08 and 2 at 3.30 Å), 1 Zn at 3.27 Å and 6 Ca at 3.55 to 3.60 Å", "Ca3": "3 Ga (1 at 3.05 and 2 at 3.41 Å) and 8 Ca at 3.57 to 3.82 Å", "Ca4": "1 Ga at 3.10 Å, 2 Zn at 3.20 Å and 10 Ca at 3.60 to 4.21 Å", "Zn": "8 Ca (4 at 3.20, 2 at 3.22 and 2 at 3.27 Å) [cube]", "Ga": "9 Ca at 3.05 to 3.41 Å"}, "lowest_mixture_of_other_formulas": [{"formula": "Ca28Ga11", "space_group": "Imm2", "share_of_atoms": 0.645, "formation_energy_eV_per_atom": -0.362, "structure_is_from": "the Materials Project"}, {"formula": "Ca2Zn", "space_group": "I4/mmm", "share_of_atoms": 0.273, "formation_energy_eV_per_atom": -0.171, "structure_is_by_analogy": true}, {"formula": "Ca", "share_of_atoms": 0.083}], "energy_above_that_mixture_meV_per_atom": 9}, "structure": {"cell": {"a": 18.751, "b": 5.241, "c": 7.377, "beta": 109.3}, "sites": [["Ca", "4i", 0.0977, 0, 0.4504], ["Ca", "4i", 0.1687, 0, 0.9599], ["Ca", "4i", 0.297, 0, 0.6907], ["Ca", "4i", 0.4687, 0, 0.2101], ["Zn", "2a", 0, 0, 0], ["Ga", "4i", 0.3182, 0, 0.2985]], "relaxed_in": "r²SCAN", "before_relaxation": {"source": "a calculated one from the Alexandria database", "space_group": "C2/m", "cell": {"a": 18.767, "b": 5.253, "c": 7.416, "beta": 109.26}, "sites": [["Ca", "4i", 0.0976, 0, 0.4531], ["Ca", "4i", 0.1688, 0, 0.96], ["Ca", "4i", 0.2977, 0, 0.6914], ["Ca", "4i", 0.4693, 0, 0.2123], ["Zn", "2a", 0, 0, 0], ["Ga", "4i", 0.3184, 0, 0.2989]]}}, "notes_on_the_results": {"notes": ["The relaxed crystal is itself among the listed phases, one from Alexandria.", "No lower state came from starting with parallel or opposed spins."]}, "run_times": {"relaxation_and_ground_state": ["The learned potential PET-MAD, first guess at the structure, which DFT may not use (11 atoms): 12 s on 4 vCPUs (AMD EPYC).", "r²SCAN single point, 3 runs (11 atoms): from 13 s (120 k-points, light settings) to 32 s (36 k-points, spin-polarised) on 4 vCPUs (AMD EPYC), summing to 61 s.", "r²SCAN single point, 8 runs: from 13 s to 42 s (both of those: 11 atoms, 120 k-points, spin-polarised, light settings) on 16 vCPUs (AMD EPYC), summing to 3.0 min.", "r²SCAN relaxation (11 atoms, 135 k-points, 4 steps): 13 s on 16 vCPUs (AMD EPYC).", "r²SCAN single point with band energies (11 atoms, 144 k-points, bands at 204 k-points): 16 s on 16 vCPUs (AMD EPYC).", "Together these used 61 vCPU-minutes."]}}